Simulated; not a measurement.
{"formula": "LaRu4Sb12", "space_group": "Im-3", "property": "the elastic constants, and the bulk, shear and Young's moduli, in a hybrid", "method": {"name": "small strains in a hybrid, starting from the crystal as relaxed in r²SCANh", "program": "dft", "run_in": "r²SCANh", "as_run": ["The DFT code strained the relaxed crystal in r²SCANh. Its stresses are corrected for a coarse k-mesh by runs of r²SCAN. r²SCAN has next to no gap there, so a second coarse mesh checks that correction. With unscreened exchange a metal's shear constants may be further off."], "in_general": "The crystal is strained slightly along each independent direction, in the hybrid that relaxed it and its own magnetic order. Each cell's atoms are relaxed on a coarse k-mesh, and r²SCAN's change of stress on a fine one corrects for that, except in a magnetic or correlated insulator, or where a strain nearly closes r²SCAN's gap. The moduli are Hill's means at 0 K. The DFT code relaxes the crystal and each strained cell's atoms, and gives the stresses. Our own scripts combine them and fit the constants.", "caveats": ["Those differ slightly, which adds to the error of any difference between the runs, and can by itself fail a check."]}, "caution": "Some of these results are doubtful; see the notes after them.", "values": {"bulk_modulus_in_GPa": 109, "shear_modulus_in_GPa": 60, "Young's_modulus_in_GPa": 152}, "structure": {"cell": {"a": 9.3}, "sites": [["La", "2a", 0, 0, 0], ["Ru", "8c", 0.25, 0.25, 0.25], ["Sb", "24g", 0, 0.1581, 0.3415]], "relaxed_in": "r²SCANh", "starting_structure": "a calculated one from the Materials Project"}, "notes_on_the_results": {"notes": ["The DFT code strained the relaxed crystal in r²SCANh. Its stresses are corrected for a coarse k-mesh by runs of r²SCAN. r²SCAN has next to no gap there, so a second coarse mesh checks that correction. With unscreened exchange a metal's shear constants may be further off.", "Elastic constants in GPa (atoms relaxed under strains of about 2%): C₁₁ = 221, C₁₂ = 53.5, C₄₄ = 47.4.", "A polycrystal, by Hill's mean: bulk modulus 109 GPa, shear modulus 59.7 GPa, Young's modulus 152 GPa, Poisson's ratio 0.27.", "With 27 k-points on the coarse mesh in place of 8, the bulk and shear moduli are 109 and 58.4 GPa, and single strains' stiffnesses move by up to 3%.", "Held at r²SCANh's lattice and not its own, and with its atoms relaxed, r²SCAN gives a bulk modulus of 110 GPa and a shear modulus of 57.7 GPa."], "on_the_method": {"caveats": ["With 27 k-points on the coarse mesh in place of 8, the bulk and shear moduli are 109 and 58.4 GPa, and single strains' stiffnesses move by up to 3%."]}}, "run_times": {"this_calculation": ["r²SCAN relaxation in a fixed cell for the elastic constants, 3 runs (17 atoms, 7×7×7 k-mesh): from 29 s (3 steps) to 4.1 min (5 steps) on 16 vCPUs, summing to 7.7 min.", "r²SCANh relaxation in a fixed cell for the elastic constants, 2 runs (17 atoms, 2×2×2 k-mesh, 3 steps): 3.0 to 4.3 min each on 16 vCPUs.", "r²SCAN single point for the elastic constants, 4 runs (17 atoms): from 8 s (2×2×2 k-mesh) to 11 s (3×3×3 k-mesh) on 4 vCPUs (Intel Xeon), summing to 38 s.", "r²SCAN single point for the elastic constants, 2 runs (17 atoms, 7×7×7 k-mesh): 49 to 55 s each on 16 vCPUs (Intel Xeon).", "r²SCANh single point for the elastic constants, 2 runs (17 atoms, 3×3×3 k-mesh): 2.4 to 7.8 min each on 16 vCPUs.", "Together these used 7.2 vCPU-hours."]}}